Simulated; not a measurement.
{"what": "the N 1s XPS line, atom by atom", "series": ["the N 1s line in this stack, by the atom's bonds and depth, with typical atoms of the commonest and the most unlike bondings"], "stack": "h-BN on monolayer WSe₂", "model": "The clean cell has 216 atoms and is 13.2 × 11.4 Å in the plane. It repeats 6 Å of monolayer WSe₂ and 10 Å of h-BN, with no vacuum. The periodic stack alternates unstrained monolayer WSe₂ with three layers of h-BN, which are turned to fit its cell and compressed by about 0.4%. No bond crosses the van der Waals gaps. Its atoms and its period were relaxed in r²SCAN+rVV10, from one relative shift of the layers.", "method": "XPS binding energies by ΔSCF in VASP 6.6.1, with plane waves to 420 eV and PAW potentials, in the screened hybrid HSE06, the meta-GGA r²SCAN and the GGA PBEsol, each self-consistent. A binding energy is the total energy with one core electron taken from one atom, less the ground state's, with the atoms held. The valence electrons relax about the hole. The hole is spherical and has no spin, and the other core electrons are frozen, so there are no multiplets, spin–orbit splittings, satellites or widths. The structures were relaxed beforehand in our DFT code's HSE06 with D3(BJ). The runs have the one k-point (¼, ¼, ¼). The electron leaves the cell, and the hole's periodic images are removed by this study's own solution of Komsa and Pasquarello's model, with the layers' calculated optical permittivities. That leaves a lone hole at its nearest interface, with the thick layer on each side going on for ever, and with any layer of under 8.5 Å between them as it is. No layer has free carriers. That model has 0.5 Å of vacuum on each side of the monolayer, which best fitted the calculated potential about holes in such stacks. The PAW files are B_GW, N, Se_GW and W_sv_GW. VASP's warning from BRMIX comes once, as a charged cell's run starts from neutral atoms' densities, and is harmless there. Where mixing didn't settle, a run went on by direct minimisation, and any error from FEXCP is that first try's.", "known_errors": "Against measurements, this study's HSE06 values (r²SCAN's at metals) were off on average by 0.32 eV (28.4%) in 55 shifts of atoms at interfaces or defects (with the right sign in 50 of the 51 of 0.3 eV or more), 0.33 eV (12.1%) in 16 shifts between layers (with the right sign in 16 of the 16 of 0.3 eV or more) and 0.42 eV (42% of a typical shift of 1 eV) in 38 lines counted from another element's or from a metal's Fermi level. Our marks are 25% with nine right signs in ten for each of the first two groups, and 0.5 eV for the third. By those, the first misses. Without GeO₂'s values, whose miss led us to change Ge's PAW file, the first group was 0.29 eV (26.6%) off, and the first misses. 49 more measured values have no calculated one. A measured peak's assignment to a bonding is itself often inferred, and some were measured on another shell, as Ga's and Ge's 3d. As a test of the frozen core, HSE06's shifts between gas molecules were set against all-electron ΔSCF in PySCF: N 1s was, on average over 5 shifts, 0.07 eV (2%) off. In r²SCAN, a cell of twice the area moved six shifts in three clean stacks by up to 0.04 eV (4% of a shift of 1 eV), and a 4 × 4 mesh of k-points by up to 0.01. A shift between two layers includes this model's interface dipole. Its error can only be judged from the band offsets, which have the functional's own error too.", "conventions": "A shift is positive where the binding energy is higher, and counts from a layer's mean line in the clean stack: N 1s from that of the h-BN. A mean line is that of the layer's regular inner atoms, with their mean initial state and the mean screening of up to three of them. A shift's initial-state part is that of the core's Kohn–Sham level in the ground state, and its final-state part is the rest, which comes from how the hole is screened. Each binding energy is calculated as a difference from the same line in a gas, and put on an absolute scale by the measured N 1s at 405.56 eV in NH₃ (as given in Huang, J. Chem. Theory Comput., 20, 7990, 2024). A shift uses no measured value. The valence edge of monolayer WSe₂ is the lone sheet's, at the layer's middle in the clean stack, in each functional's own bands, and a crystal's includes spin–orbit coupling. Its distance from this cell's last filled level is our DFT code's, with r²SCAN's for PBEsol. A measurement from the Fermi level is higher by that level's height over the edge. An IAO charge is an atom's charge in our DFT code's intrinsic atomic orbitals, in HSE06, without the hole. Atoms keep their numbers in the clean stack. A depth counts from the plane that divides two layers, which an interface's own atoms can lie on either side of. Interface 1 is monolayer WSe₂ under h-BN. Interface 2 is monolayer WSe₂ over h-BN.", "mean_lines": [{"line": "N 1s", "layer": "h-BN", "inner_atoms": 28, "of_which_a_hole_counts_in_the_mean": 1, "shift_eV": "the zero", "N 1s binding energy from the valence edge of monolayer WSe₂, eV": {"HSE06": 397.33, "r²SCAN": 397.41, "PBEsol": 397.77}, "standard_deviation_of_their_initial_state_shifts_in_PBEsol_eV": 0.0, "slope_of_the_layer's_initial_state_shifts_along_z_in_PBEsol_eV_per_nm": 0.0, "part of the line that is screening by the other layers, in the continuum model, eV": -0.03}], "atoms_with_a_hole": [{"atom": "N125", "place": "1.8 Å into the h-BN from interface 1", "bonds_angstrom": {"B130": 1.44, "B124": 1.44, "B100": 1.44}, "bond_angles_degrees": [120, 120, 120], "iao_charge": -0.46, "N 1s shift, eV": {"HSE06": -0.08, "r²SCAN": -0.08, "PBEsol": -0.08}, "parts_of_PBEsol's_shift_eV": {"initial_state": 0.02, "final_state": -0.1}}, {"atom": "N105", "place": "5.1 Å into the h-BN from interface 1", "bonds_angstrom": {"B96": 1.44, "B102": 1.44, "B126": 1.44}, "bond_angles_degrees": [120, 120, 120], "iao_charge": -0.46, "N 1s shift, eV": {"HSE06": 0.0, "r²SCAN": 0.0, "PBEsol": 0.0}, "parts_of_PBEsol's_shift_eV": {"initial_state": 0.0, "final_state": 0.0}}], "agreement_of_the_functionals_on_those_shifts": {"margin": 0.1, "all methods": {"on_each_atom's_sign": {"agree": 0, "disagree": 0, "too_close_to_tell": 2}, "on_each_pair's_order": {"agree": 0, "disagree": 0, "too_close_to_tell": 1}}, "r²SCAN against HSE06": {"on_each_atom's_sign": {"agree": 0, "disagree": 0, "too_close_to_tell": 2}, "on_each_pair's_order": {"agree": 0, "disagree": 0, "too_close_to_tell": 1}, "mean_difference": 0.0, "mean_absolute_difference_as_percent_of_the_mean_size": null, "mean_absolute_difference_in_changes_between_atoms_as_percent_of_their_mean_size": null}, "PBEsol against HSE06": {"on_each_atom's_sign": {"agree": 0, "disagree": 0, "too_close_to_tell": 2}, "on_each_pair's_order": {"agree": 0, "disagree": 0, "too_close_to_tell": 1}, "mean_difference": 0.0, "mean_absolute_difference_as_percent_of_the_mean_size": null, "mean_absolute_difference_in_changes_between_atoms_as_percent_of_their_mean_size": null}}, "PBEsol's initial-state shifts of all the N atoms, with no hole": [{"layer": "h-BN", "bonded_to": "three B", "atoms": 84, "mean_eV": 0.01, "range_eV": [0.0, 0.03]}], "median minutes for one hole on 32 CPUs, with each functional starting from the last one's orbitals": {"PBEsol": 1.9, "r²SCAN": 2.6, "HSE06": 9.7}, "run_times": ["single points of the ground state in VASP, in PBEsol, then r²SCAN, then HSE06 (216 atoms): 1,305 s on 32 vCPUs (AMD EPYC).", "single points with a core hole in VASP, in PBEsol, then r²SCAN, then HSE06, 2 runs (216 atoms): 843 to 872 s each on 32 vCPUs (AMD EPYC)."]}